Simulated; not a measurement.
{"formula": "GaZrSbO6", "space_group": "P4_2nm", "property": "orbital make-up of the electronic states", "method": {"name": "r²SCAN, with Löwdin's projections of the states", "program": "our DFT code", "known_error": "In our tests on 61 crystals, our DFT code and VASP agreed within 0.05 eV on a centre and 1 point on a share nine times in ten, but another choice of orbitals often changes a share by 10 to 60% of itself, and typically moves a centre by 0.1 eV, or by 0.3 for an early metal's d and 0.7 for a metal's p."}, "notes": ["Our DFT code projects the states on free atoms' orbitals, made orthogonal by Löwdin's method, and our own script averages over energy, so counts and shares are approximate.", "A shell's centre is the mean energy of the middle 80% of its filled states, over all its element's atoms, and its marks are the means around their 10% and 90% points. Its count includes its share of the bonds, so a formally empty shell has one too.", "What a shell has below the lowest energy that is counted, as in the 2s bands of N, O and F, is left out, so its count can be short.", "Energies are from the valence-band top, and states are counted down to −12 eV, or −17 for Ga 4s and Sb 5s. A shell may have gaps between its marks, so its centre is a mean and needn't be a level. Weight in a distant band can pull a mark far out, and the centre too.", "The shares of the highest filled and the lowest empty state are means over any states that are degenerate with them. Those within 0.3 eV can differ, since a flatter band nearby can outweigh that state.", "The rest of the states lies in shells that aren't named, such as most elements' outer s, or in no orbital, as between the atoms. Most metals' empty p shells aren't projected on, so their neighbours' counts and shares take in part of that weight.", "These states are calculated without spin–orbit coupling, which would split Sb 5p.", "The remaining notes are on the crystal's structure and ground state.", "The gap in r²SCAN is typically 20 to 30% too narrow, by our tests."], "values": {"filled_shells": {"Ga 4s": {"electrons_per_atom": 0.5, "centre_eV": -6.12, "lower_mark_eV": -8.1, "upper_mark_eV": -4.0}, "Ga 4p": {"electrons_per_atom": 0.7, "centre_eV": -4.01, "lower_mark_eV": -5.8, "upper_mark_eV": -2.3}, "Zr 4d": {"electrons_per_atom": 1.7, "centre_eV": -3.47, "lower_mark_eV": -6.0, "upper_mark_eV": -1.5}, "Sb 5s": {"electrons_per_atom": 0.7, "centre_eV": -8.23, "lower_mark_eV": -8.7, "upper_mark_eV": -6.3}, "Sb 5p": {"electrons_per_atom": 1.1, "centre_eV": -4.81, "lower_mark_eV": -6.1, "upper_mark_eV": -3.0}, "O 2p": {"electrons_per_atom": 5.0, "centre_eV": -2.57, "lower_mark_eV": -5.7, "upper_mark_eV": -0.9}}, "shares_within_0.3_eV_of_the_valence_band_top_percent": {"O 2p": 99, "the rest": 1}, "shares_within_0.3_eV_of_the_conduction_band_bottom_percent": {"Zr 4d": 45, "Sb 5s": 22, "O 2p": 14, "Ga 4s": 6, "the rest": 12}, "shares_of_the_highest_filled_state_percent": {"O 2p": 99}, "shares_of_the_lowest_empty_state_percent": {"Sb 5s": 26, "O 2p": 19, "Ga 4s": 16, "the rest": 39}}, "structure": {"cell": {"a": 4.706, "c": 9.338}, "sites": [["Ga", "2a", 0, 0, 0], ["Zr", "2a", 0, 0, 0.3316], ["Sb", "2a", 0, 0, 0.6668], ["O", "4c", 0.1866, 0.1866, 0.8327], ["O", "4c", 0.1992, 0.1992, 0.5075], ["O", "4c", 0.2007, 0.2007, 0.161]], "relaxed_in": "r²SCAN", "starting_structure": "a calculated one from the Alexandria database"}, "ground_state": {"method": "r²SCAN", "program": "our DFT code", "energy_above_hull_meV_per_atom": 49, "magnetic_order": "none"}, "run_times": {"this_property": ["Our DFT code, r²SCAN single point with density of states (18 atoms, 108 k-points, 864-point k-mesh for the density of states): 28 s on 16 vCPUs (AMD EPYC)."]}}